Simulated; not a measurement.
{"formula": "TbAu2Al2", "space_group": "P4/nmm", "property": "electron–phonon coupling and superconductivity", "method": {"name": "Harmonic phonons and their coupling to the electrons by linear response in r²SCAN, without spin–orbit coupling, and then the isotropic Eliashberg equations, with an assumed μ* of 0.13, the conventional value (arXiv:cond-mat/9604124), which we take at the phonons' root mean square energy", "program": "our DFT code", "known_error": "In our tests on 39 superconductors it gave 0.3 to 5.5 times the measured transition temperature, and typically 1.3 times, on 20 its λ was typically 1.5 times the value inferred from experiment, and a few metals that hardly superconduct, or don't, got transitions of up to 12 K, but no crystal in those tests has 4f moments."}, "notes": ["The mesh of phonons stands for a supercell 12 Å wide. The electrons' smearing of 0.4 eV, with which the phonons were calculated, can hide a weak charge-density wave. For the sums over the Fermi surface, the phonons and their coupling were interpolated onto a much denser mesh.", "The 4f moments of Tb, which would break the pairs and could remove any transition, are left out. Spin–orbit coupling is left out, which may matter with Au.", "Our own script gets the gap at 0 K, which is Δ and not 2Δ, from the isotropic transition by Mitrović's fit, the coherence length from that gap, and the penetration depth from λ and the plasma energy, as means over directions for a crystal without defects.", "The remaining notes are on the crystal's structure and ground state.", "Tb is calculated as trivalent, with its 4f electrons held in the core, so their moment and levels are left out. Its PAW file is pslibrary's, regenerated with an added f projector that was set by agreement with VASP.", "The ground state's values with spin–orbit coupling are our DFT code's without it, plus the changes that VASP finds in r²SCAN, since our DFT code can't add it with our PAW files that hold 4f electrons in the core."], "caution": "Some of these results are doubtful; see the notes after them.", "values": {"electron_phonon_coupling_lambda": 0.46, "lambda_by_the_element_that_moves": {"Tb": 0.12, "Au": 0.24, "Al": 0.1}, "three_lowest_branches_share_of_lambda_percent": 21, "most_strongly_coupled_share_of_the_zone_that_gives_half_of_lambda_percent": 46, "superconducting_temperature_without_4f_moments_K": 0.47, "superconducting_temperature_at_other_mu_star_without_4f_moments_K": {"0.10": 0.87, "0.16": 0.22}, "superconducting_temperature_anisotropic_without_4f_moments_K": 0.52, "superconducting_temperature_by_mcmillans_formula_without_4f_moments_K": 0.55, "superconducting_temperature_by_allen_and_dynes_formula_without_4f_moments_K": 0.56, "superconducting_gap_without_4f_moments_meV": 0.071, "london_penetration_depth_without_4f_moments_nm": 43, "coherence_length_without_4f_moments_nm": 1500, "sommerfeld_coefficient_with_phonon_enhancement_mJ_per_K2_per_mol_of_formula_units": 7.1, "states_of_both_spins_at_fermi_level_per_eV_per_atom": 0.41, "plasma_energy_eV": 5.6, "root_mean_square_fermi_speed_1e6_m_per_s": 0.75, "coupling_weighted_logarithmic_mean_phonon_energy_meV": 11, "coupling_weighted_root_mean_square_phonon_energy_meV": 17, "lambda_times_mean_square_phonon_energy_meV2": 130, "phonon_energy_below_which_half_of_lambda_lies_meV": 9.3, "highest_phonon_energy_meV": 44}, "structure": {"origin_choice": 2, "cell": {"a": 4.314, "c": 10.464}, "sites": [["Tb", "2c", 0.25, 0.25, 0.249], ["Au", "2a", 0.75, 0.25, 0], ["Au", "2c", 0.25, 0.25, 0.6333], ["Al", "2b", 0.75, 0.25, 0.5], ["Al", "2c", 0.25, 0.25, 0.868]], "relaxed_in": "r²SCAN", "starting_structure": "a calculated one from the Materials Project"}, "ground_state": {"method": "r²SCAN", "program": "our DFT code", "energy_above_hull_meV_per_atom": 0, "magnetic_order_without_4f_moments": "none"}, "notes_on_the_results": {"notes": ["The anisotropic transition temperature is from equations that let the gap vary over the Fermi surface, and follow the density of states away from the Fermi level. At a quarter of that temperature, the middle 90% of the states at the Fermi level have gaps of 0.059 to 0.095 meV, a spread of 47% of their mean. With a transition under 1 K, that spread is unsure, and isn't among the values.", "With an eighth of the points on the mesh for the Fermi surface, λ comes out within 1%, and the transition within 0.1 K. The full mesh's density of states is within 3% of the converged one. The phonons' own mesh wasn't refined. At q = (0, 0, 0.5), q = (0.5, 0, 0.5) and q = (0.5, 0.5, 0.5) in the reciprocal axes of the cell that is given, where a distortion would double the primitive cell, the phonons are merely interpolated, so an instability there could be missed."]}, "run_times": {"this_property": ["Our DFT code, r²SCAN single point, 2 runs (10 atoms): 16 s (64 k-points) and 21 s (432 k-points) on 4 vCPUs (Intel Xeon).", "Our DFT code, r²SCAN relaxation (10 atoms, 196 k-points, 5 steps): 33 s on 4 vCPUs (Intel Xeon).", "Our DFT code, r²SCAN relaxation (10 atoms, 432 k-points, 4 steps): 16 s on 16 vCPUs (Intel Xeon).", "Our DFT code, r²SCAN DFPT electron–phonon coupling with its ground state, Boltzmann resistivity and Eliashberg equations (10 atoms, 216 k-points, 8-point q-mesh, 4,096-point fine k- and q-mesh): 31 min on 60 vCPUs (Intel Xeon).", "Together these used 31 vCPU-hours."]}}